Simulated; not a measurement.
{"formula": "(NH4)2FeF5·H2O", "space_group": "Pbcn", "property": "refractive index and optical absorption", "method": {"name": "r²SCAN+U+rVV10 by independent particles, moved to HSE06's gap, without excitons, local fields, phonons or spin–orbit coupling", "program": "dft", "known_error": "We have no test on magnets, and in our tests on 54 other crystals with direct gaps over 1.2 eV, it missed the refractive index measured below the gap by 3% on average."}, "notes": ["In a magnet one shift for all transitions is crude, and those within an ion's own shell, which colour many such crystals, are missing.", "The onsets share the error of HSE06's gap. In our tests on 44 magnetic insulators of 3d metals, HSE06 missed the measured gap, mostly an edge of absorption, by 0.7 eV on average, and was usually too wide.", "Coordinates of k are in the reciprocal axes of the conventional cell.", "The remaining notes are on the crystal's structure and ground state.", "In our tests on oxides, the gap in r²SCAN with a U missed measured ones by 0.5 eV on average, and was about as often too wide as too narrow.", "r²SCAN+U+rVV10 can choose the wrong magnetic order, or give one to a crystal that really has none."], "caution": "Some of these results are doubtful; see the notes after them.", "structure": {"cell": {"a": 10.607, "b": 8.04, "c": 7.713}, "sites": [["N", "8d", 0.1997, 0.0405, 0.0549], ["H", "8d", -0.025, 0.3788, 0.1484], ["H", "8d", 0.1156, 0.0006, 0.6067], ["H", "8d", 0.185, 0.1371, 0.9691], ["H", "8d", 0.2446, 0.0543, 0.4904], ["H", "8d", 0.2442, 0.415, 0.6531], ["Fe", "4c", 0, 0.6987, 0.25], ["O", "4c", 0, 0.4472, 0.25], ["F", "4c", 0, 0.9389, 0.25], ["F", "8d", 0.066, 0.2912, 0.5188], ["F", "8d", 0.1728, 0.3101, 0.8387]], "relaxed_in": "r²SCAN+U+rVV10 (U = 2.5 eV on Fe)", "starting_structure": "a measured one from the Crystallography Open Database"}, "values": {"refractive_index_at_long_wavelengths": 1.45, "electronic_permittivity": 2.11, "refractive_index_at_589_nm": 1.47, "refractive_index_at_589_nm_by_polarisation": {"along a": 1.45, "along b": 1.46, "along c": 1.49}, "birefringence_at_long_wavelengths": 0.036, "birefringence_at_589_nm": 0.038, "abbe_number": 57, "onset_of_direct_absorption_at_1_per_μm_eV": 5.14, "onset_above_band_gap_eV": 0.0, "onset_of_direct_absorption_at_10_per_μm_eV": 5.78, "direct_absorption_at_589_nm_per_μm": 0, "efficiency_of_an_ideal_solar_cell_0.5_μm_thick_by_direct_absorption_percent": 0.0}, "ground_state": {"method": "r²SCAN+U+rVV10", "program": "dft", "energy_above_hull_meV_per_atom": 0, "magnetic_order": "antiferromagnetic"}, "notes_on_the_results": {"notes": ["Every transition is moved up by 1.30 eV, which makes the least direct gap 5.14 eV, as in HSE06. That is also its band gap.", "The transition across r²SCAN+U+rVV10's least direct gap, at a point near k = (0, 0.3, 0.5), is weak: its Kane energy 2|p|²/m is 0.01 eV, as a mean over polarisations (0.00 along a, 0.04 along b and 0.00 along c). Several states lie at each end, and the Kane energy is summed over those at one end. No transition at that point up to 3.0 eV higher has a mean Kane energy of 1 eV.", "Some polarisation reaches 1 per μm at 5.14 eV, but from 5.30 to 5.49 eV none does, and only at 5.86 eV do they all. By axis, it is first reached at 5.86 eV along a, 5.14 eV along b and 5.17 eV along c. In between, the strongest absorption falls back to 0.00 per μm, at 5.38 eV.", "Up to 12 eV, the mean ε₂, smoothed by 0.1 eV, has 5 peaks, of which the lowest in energy and the most prominent are 0.29 at 5.8 eV, 1.3 at 6.5 eV, 0.74 at 7.5 eV and 1.9 at 8.9 eV.", "A weaker band lies below the main absorption, and the onset at 1 per μm may be either's."]}, "run_times": {"this_property": ["HSE06 single point with band energies (76 atoms, 8 k-points, bands at 6 k-points, spin-polarised): 2.9 min on 16 vCPUs (Intel Xeon).", "r²SCAN+U+rVV10 single point with independent-particle optics (76 atoms, 72 k-points, 36-point k-mesh for the optics, 343 bands, k·p interpolation between the k-points, spin-polarised): 5.1 min on 16 vCPUs (Intel Xeon).", "r²SCAN+U+rVV10 single point with independent-particle optics (76 atoms, 72 k-points, 1 k-point for the optics, 130 empty bands, spin-polarised): 5.0 min on 16 vCPUs (Intel Xeon).", "Together these used 3.5 vCPU-hours."]}}